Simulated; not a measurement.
{"formula": "Ca2SiS4", "space_group": "Pnma", "property": "Seebeck coefficient against doping and temperature", "of": {"carriers": "electrons"}, "method": {"name": "Boltzmann equation at a constant relaxation time, on HSE06's bands with spin–orbit coupling, as our own script fitted them to its levels and r²SCAN's", "program": "The DFT code and BoltzTraP2 26.3.1", "known_error": "In our only tests with gaps over 1 eV in r²SCAN, on three oxides and TiCoSb, whose gaps reach 2.2 eV, it fell short of all 14 measured coefficients, typically by a third. Our checks add no k-points between the lines that a note describes, so a value can occasionally be off by several times what they show, above all where many bands cross near an edge, as in a supercell."}, "notes": ["Each mass is that of one parabolic band with as many electrons and the same conductivity or Seebeck coefficient.", "The values without an axis are for grains of all orientations side by side.", "While one sign of carrier conducts, the coefficient depends on how the relaxation time changes with energy, and not on its length. The second set of values has scattering in proportion to the density of states, which in doped crystals missed measurements by more, nearly always falling short, and sometimes had the wrong sign.", "The highest power factor is sought among the dopings of 10¹⁷ to 10²¹ per cm³ that give the coefficient the carriers' own sign, and leave the Fermi level within 0.5 eV of the gap.", "Doping only moves the Fermi level in the static crystal's bands, which is crude at 10²¹ per cm³. Phonon drag and polarons are left out, and whether the crystal can be so doped or so heated isn't calculated.", "The remaining notes are on the crystal's structure and ground state.", "The gap in r²SCAN is typically 20 to 30% too narrow, by our tests."], "caution": "The crystal's structure or ground state is in some doubt; see the notes after the results.", "values": {"net_doping_per_cm3": [1e+18, 1e+19, 1e+20, 1e+21], "seebeck_coefficient_microvolt_per_K": {"300 K": [-571, -373, -179, -38], "600 K": [-639, -441, -244, -77], "900 K": [-682, -484, -287, -108]}, "seebeck_coefficient_with_scattering_by_density_of_states_microvolt_per_K": {"300 K": [-549, -352, -167, -2], "600 K": [-615, -417, -220, -33], "900 K": [-648, -450, -252, -64]}, "seebeck_coefficient_by_axis_microvolt_per_K": {"a": {"300 K": [-531, -333, -144, -123], "600 K": [-659, -462, -278, -160], "900 K": [-754, -556, -364, -184]}, "b": {"300 K": [-572, -374, -179, -45], "600 K": [-643, -444, -248, -88], "900 K": [-690, -491, -295, -118]}, "c": {"300 K": [-573, -375, -181, -21], "600 K": [-634, -435, -237, -50], "900 K": [-667, -468, -270, -81]}}, "conductivity_over_relaxation_time_1e18_per_ohm_m_s": {"300 K": [0.028, 0.28, 2.7, 23], "600 K": [0.026, 0.26, 2.5, 21], "900 K": [0.024, 0.24, 2.3, 20]}, "conductivity_over_relaxation_time_by_axis_1e18_per_ohm_m_s": {"a": {"300 K": [0.003, 0.029, 0.24, 2.8], "600 K": [0.0024, 0.024, 0.23, 3.4], "900 K": [0.0027, 0.027, 0.28, 3.8]}, "b": {"300 K": [0.042, 0.42, 4.1, 36], "600 K": [0.039, 0.39, 3.9, 35], "900 K": [0.037, 0.37, 3.7, 34]}, "c": {"300 K": [0.038, 0.38, 3.8, 29], "600 K": [0.035, 0.35, 3.5, 26], "900 K": [0.031, 0.31, 3.0, 23]}}, "fermi_level_above_the_conduction_band_bottom_eV": {"300 K": [-0.11, -0.05, 0.02, 0.21], "600 K": [-0.27, -0.15, -0.02, 0.2], "900 K": [-0.45, -0.27, -0.08, 0.18]}, "conductivity_mass_in_electron_masses": {"300 K": [1.0, 1.0, 1.0, 1.2], "600 K": [1.1, 1.1, 1.1, 1.3], "900 K": [1.2, 1.2, 1.2, 1.4]}, "seebeck_mass_in_electron_masses": {"300 K": [1.8, 1.8, 1.7, 1.3], "600 K": [1.5, 1.5, 1.5, 1.3], "900 K": [1.4, 1.4, 1.4, 1.3]}, "highest_power_factor_over_relaxation_time_1e10_W_per_m_K2_s": {"300 K": 8.7, "600 K": 18, "900 K": 27}, "doping_at_that_power_factor_per_cm3": {"300 K": 1e+20, "600 K": 3e+20, "900 K": 4e+20}, "seebeck_coefficient_at_that_power_factor_microvolt_per_K": {"300 K": -164, "600 K": -165, "900 K": -165}, "gap_of_these_bands_eV": 4.25}, "structure": {"cell": {"a": 13.585, "b": 8.19, "c": 6.218}, "sites": [["Ca", "4a", 0, 0, 0], ["Ca", "4c", 0.227, 0.25, 0.4828], ["Si", "4c", 0.4067, 0.25, 0.9055], ["S", "4c", 0.0532, 0.25, 0.7223], ["S", "4c", 0.4074, 0.25, 0.2455], ["S", "8d", 0.167, 0.5438, 0.2688]], "relaxed_in": "r²SCAN", "starting_structure": "a calculated one from the Materials Project"}, "ground_state": {"method": "r²SCAN", "program": "dft", "energy_above_hull_meV_per_atom": 0, "magnetic_order": "none"}, "notes_on_the_results": {"notes": ["The bands are r²SCAN's, corrected by a fit to HSE06's own levels at 35 k-points. Near the edges the fit misses a point that is left out of it by about 3 meV, on average.", "The bands have a gap of 4.25 eV, against a gap of 3.54 eV in r²SCAN with spin–orbit coupling.", "The sums count the calculated bands' states within 1.2 eV of the band edges, with BoltzTraP2's limit on the Fermi function's argument (fd._FD_XMAX) set to 60. For the second set, our script finds the mean squared velocity at each energy in bins of 0.005 meV, on up to eight randomly shifted k-meshes.", "BoltzTraP2 interpolated the bands from 333 k-points that symmetry leaves distinct, and misses further points near the edges by about 1 meV. The crystal's lattice planes lie up to 13.6 Å apart, so each k-point near a band edge was put on a line of 16 across the zone, at right angles to those planes. As a check, the sums were repeated with lines of half as many, and with a Fourier series that is smoother from one line to the next, each time with other random shifts. That changes the given tables of Seebeck coefficients and conductivities by 4% or less, with a coefficient's size taken as at least 86 μV/K and at most 500.", "The remaining notes are on the crystal's structure and ground state.", "Learned potentials relaxed some other structures of this formula and put them higher, and DFT didn't calculate them, so one may still be lower."]}, "run_times": {"this_property": ["r²SCAN+SOC single point with band energies, 4 runs (28 atoms, 18 k-points): from 20 s (bands at 5 k-points) to 2.1 min (bands at 50 k-points) on 16 vCPUs (AMD EPYC), summing to 4.0 min.", "Gaussian-process model of a hybrid's correction to the bands, 3 runs: 1 to 2 s each on 4 vCPUs (AMD EPYC), summing to 5 s.", "HSE06+SOC single point with band energies, 4 runs (28 atoms, 8 k-points, light settings): from 1.8 min (bands at 6 k-points) to 2.9 min (bands at 9 k-points) on 32 vCPUs (AMD EPYC), summing to 9.1 min.", "r²SCAN+SOC single point with band energies, 4 runs (28 atoms, 18 k-points): from 98 s to 4.6 min (both of those: bands at 63 k-points) on 16 vCPUs (Intel Xeon), summing to 12 min.", "BoltzTraP2, band interpolation and Boltzmann transport, 3 runs (28 atoms, 28 bands): from 22 s (179 irreducible k-points) to 25 s (333 irreducible k-points) on 4 vCPUs (AMD EPYC), summing to 69 s.", "Together these used 9.2 vCPU-hours."]}}